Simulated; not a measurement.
{"formula": "NiAu2Sn2", "space_group": "I4_1/amd", "property": "Mössbauer parameters", "of": {"nucleus": "197Au"}, "method": {"name": "r²SCAN", "program": "dft", "known_error": "Those of linear gold(I) were 11 to 38% too small, and those of square-planar gold(III) up to 1.9 mm/s off, most of all where the measured one is near zero."}, "notes": ["Spin–orbit coupling is left out, which can move the gradients at and beside Au and Sn. In our tests it moved some heavy elements' by next to nothing, and Bi's in Bi₂Se₃ by over half.", "Where the asymmetry is near 1, the signs and Vzz's axis say little."], "values": {"sites": {"Au": {"isomer_shift_mm_per_s": null, "quadrupole_splitting_mm_per_s": 0.71, "Vzz_1e21_V_per_m2": 6.06, "asymmetry": 0.81, "Vzz_axis": "at right angles to c"}}}, "structure": {"origin_choice": 2, "cell": {"a": 4.129, "c": 22.568}, "sites": [["Ni", "4a", 0, 0.75, 0.125], ["Au", "8e", 0, 0.25, 0.2034], ["Sn", "8e", 0, 0.25, 0.0625]], "relaxed_in": "r²SCAN", "starting_structure": "a calculated one from the Alexandria database"}, "ground_state": {"method": "r²SCAN", "program": "dft", "energy_above_hull_meV_per_atom": 108, "magnetic_order": "none"}, "notes_on_the_results": {"notes": ["The parameters are for atoms at rest. Velocities are for the γ ray of 77.3 keV. The splitting has the sign of eQVzz, for the ground level's tabulated quadrupole moment Q of +547 mb (Stone, IAEA, INDC(NDS)-0833, 2021).", "At Au the isomer shift comes out as +1.74 mm/s.", "By Löwdin's projections in the DFT code, Au's d orbitals hold 9.66 electrons, and dxy + dx²−y² − (dxz + dyz)/2 − dz² is −0.01, with z along the axis of Vzz. These counts move charge from anions to cations, so they compare only between sites with like neighbours, and to about 0.03 electron. A positive imbalance makes Vzz more positive, but uneven p orbitals, which aren't counted, often outweigh it.", "The isomer shift is against a source in Pt, from the density at the nucleus by a straight line that is fitted to the measured shifts of 12 sites. It misses those by nearly a fifth of their range, so the shift isn't given as a value."]}, "run_times": {"this_property": ["r²SCAN single point with electric field gradients (10 atoms, 2,048 k-points): 2.5 min on 4 vCPUs (Intel Xeon).", "r²SCAN single point with electric field gradients on a coarser k-mesh as a check (10 atoms, 1,024 k-points): 41 s on 4 vCPUs (Intel Xeon).", "r²SCAN single point (10 atoms, 576 k-points): 61 s on 4 vCPUs (Intel Xeon).", "Together these used 17 vCPU-minutes."]}}